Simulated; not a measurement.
{"formula": "Na3LaAc2Te6", "space_group": "C2/m", "property": "electric field gradients and quadrupole couplings", "method": {"name": "r²SCAN+rVV10", "program": "dft", "known_error": "In our tests on 74 crystals, 83 quadrupole couplings of various elements lay typically 10% from the measured ones, and within 25% four times in five, though small ones can be far off."}, "notes": ["The gradients are for atoms at rest. Vzz is the tensor's principal value of largest size. A coupling is the size of eQVzz/h, for the isotope's tabulated quadrupole moment Q (Stone, IAEA, INDC(NDS)-0833, 2021). A site's number counts its element's sites in the structure's order.", "Spin–orbit coupling is left out, which can move the gradients at and beside Te. In our tests it moved some heavy elements' by next to nothing, and Bi's in Bi₂Se₃ by over half.", "We haven't compared a gradient at Ac with measurement, so the known error doesn't cover it.", "The remaining notes are on the crystal's structure and ground state.", "The gap in r²SCAN+rVV10 is typically 20 to 30% too narrow, by our tests.", "With spin–orbit coupling a gap in r²SCAN+rVV10 is usually too narrow, so it needn't be nearer the real one than the gap without."], "caution": "Some of these results are doubtful; see the notes after them.", "values": {"sites": {"Na1": {"Vzz_1e21_V_per_m2": -0.146, "asymmetry": 0.15, "Vzz_axis": "towards a neighbouring Te", "isotope": "23Na", "quadrupole_coupling_size_MHz": 0.367, "highest_NQR_line_MHz": 0.184}, "Na2": {"Vzz_1e21_V_per_m2": 0.077, "asymmetry": 0.7, "Vzz_axis": "at 78° to its shortest bond (to Te)", "isotope": "23Na", "quadrupole_coupling_size_MHz": 0.193, "highest_NQR_line_MHz": 0.104}, "La": {"Vzz_1e21_V_per_m2": 1.52, "asymmetry": 0.27, "isotope": "139La", "quadrupole_coupling_size_MHz": 7.58, "highest_NQR_line_MHz": 1.61}, "Ac": {"Vzz_1e21_V_per_m2": 3.64, "asymmetry": 0.26}, "Te1": {"Vzz_1e21_V_per_m2": 1.39, "asymmetry": 0.26}, "Te2": {"Vzz_1e21_V_per_m2": 0.81, "asymmetry": 0.89}, "Te3": {"Vzz_1e21_V_per_m2": -1.96, "asymmetry": 0.8}}}, "structure": {"cell": {"a": 20.124, "b": 4.707, "c": 9.2, "beta": 101.36}, "sites": [["Na", "2a", 0, 0, 0], ["Na", "4i", 0.3331, 0, 0.6661], ["La", "2c", 0, 0, 0.5], ["Ac", "4i", 0.3342, 0, 0.1686], ["Te", "4i", 0.1644, 0, 0.5776], ["Te", "4i", 0.1656, 0, 0.0861], ["Te", "4i", 0.4984, 0, 0.7428]], "relaxed_in": "r²SCAN+rVV10", "starting_structure": "a calculated one from the Alexandria database"}, "ground_state": {"method": "r²SCAN+rVV10", "program": "dft", "energy_above_hull_meV_per_atom": 2, "magnetic_order": "none"}, "notes_on_the_results": {"notes": ["Where the asymmetry is near 1, Vzz's sign and axis say little."]}, "run_times": {"this_property": ["r²SCAN+rVV10 single point with electric field gradients (12 atoms, 96 k-points): 18 s on 16 vCPUs (Intel Xeon)."]}}